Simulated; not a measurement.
{"formula": "BaZnMnF6", "space_group": "P312", "property": "surface energy and band edges", "of": {"face": "(1 0 -1 1)", "terminations": ["F, with F at 0.20 Å and Zn at 0.62 Å beneath it as cut", "F, with F at 0.08 Å and Mn at 0.58 Å beneath it as cut"]}, "method": {"name": "r²SCAN+U (U = 1.7 eV on Mn) on a slab, with HSE06 for the band edges that are marked so", "program": "dft", "known_error": "Magnets with a gap are untested, and on ten faces of other crystals ionisation energies were on average 0.8 eV too low in r²SCAN and 0.4 eV off in HSE06, and up to 1.7 and 1.1 too low. No slab in those tests had a U."}, "notes": ["The slab was started in the crystal's magnetic order, and no other was tried at the face.", "The band edges are the crystal's own, and leave out the face's states in the gap, which either side may hold.", "The moments are sizes, for each element's outermost atoms, however deep those lie. Each is within a sphere whose radius is about 0.4 of its atom's shortest bond, so a change in that bond at the face changes the value by that alone.", "The cut breaks 5.0 Ba–F (2.62 Å), 2.5 Mn–F (2.12 Å) and 2.5 Zn–F (2.04 Å) bonds per nm², for the two new faces together.", "The slab's two sides differ, so its energy and stress are their means, and any pair of numbers is in the order of the terminations.", "With a U, the d or f electrons at a face may have several states, and no other was sought.", "The slab is bare and stoichiometric. A learned potential (PET-OMat) chose its cut and starting positions, from which r²SCAN+U relaxed it, with its middle held. A reconstruction may have been missed.", "The remaining notes are on the crystal's structure and ground state.", "In our tests on five chlorides and bromides, the gap in r²SCAN with a U was up to 1.5 eV too narrow. We have tested no fluoride, whose gap may be several eV too narrow.", "r²SCAN+U can choose the wrong magnetic order, or give one to a crystal that really has none."], "caution": "The crystal's structure or ground state is in some doubt; see the notes after the results.", "structure": {"cell": {"a": 5.486, "c": 5.552}, "sites": [["Ba", "1a", 0, 0, 0], ["Zn", "1d", "1/3", "2/3", 0.5], ["Mn", "1f", "2/3", "1/3", 0.5], ["F", "6l", 0.0111, 0.3799, 0.293]], "relaxed_in": "r²SCAN+U (U = 1.7 eV on Mn)", "starting_structure": "a calculated one from the Alexandria database", "slab": {"atoms": 45, "thickness_A": 18.0, "surface_cell": {"a": 5.49, "b": 7.81, "gamma": 69.4}}}, "values": {"mean_surface_energy_J_per_m2": 0.44, "ionisation_energy_eV": [6.01, 5.84], "electron_affinity_eV": [2.44, 2.27], "ionisation_energy_hse06_eV": [6.77, 6.6], "electron_affinity_hse06_eV": [2.02, 1.85], "filled_surface_states_above_valence_top_eV": 0.33, "mean_tensile_surface_stress_averaged_over_directions_N_per_m": 0.6, "outer_atoms_move_out_from_slab_middle_A": [{"F": -0.08}, {"F": -0.07}], "moment_within_spheres_of_topmost_atoms_μB": [{"Mn": 4.2}, {"Mn": 4.11}], "their_moment_within_spheres_in_the_crystal_μB": [{"Mn": 4.26}, {"Mn": 4.26}]}, "ground_state": {"method": "r²SCAN+U", "program": "dft", "energy_above_hull_meV_per_atom": 29, "magnetic_order": "ferromagnetic", "kind_of_order_is_decided_in_this_method": false}, "notes_on_the_results": {"notes": ["The remaining notes are on the crystal's structure and ground state.", "The magnetic order is undecided, since the lowest states are too close to rank with confidence.", "The gap depends on the order: in r²SCAN+U and on the same k-points, another state, with opposed spins and no net moment, has a gap that is 0.14 eV wider."]}, "run_times": {"this_property": ["The learned potential PET-OMat, first guess at the structure, which DFT may not use (9 atoms): 11 s on 4 vCPUs (Intel Xeon).", "The learned potential PET-OMat, screening and relaxations of candidate slabs, 3 runs (at most 96 atoms): from 74 s (1 face) to 5.1 min (12 faces) on 16 vCPUs, summing to 7.7 min.", "r²SCAN+U single point, 14 runs (spin-polarised, cell with vacuum): from 19 s (27 atoms, 12 k-points) to 2.4 min (45 atoms, 12 k-points) on 16 vCPUs (Intel Xeon), summing to 14 min.", "r²SCAN+U single point, 5 runs (spin-polarised): from 19 s (9 atoms, 108 k-points) to 59 s (18 atoms, 48 k-points) on 4 vCPUs (Intel Xeon), summing to 3.3 min.", "r²SCAN+U relaxation in a fixed cell, 8 runs (spin-polarised, cell with vacuum): from 34 s (45 atoms, 9 k-points, 5 steps) to 2.1 min (90 atoms, 6 k-points, 8 steps) on 16 vCPUs (Intel Xeon), summing to 8.9 min.", "r²SCAN+U single point with band energies, 4 runs (spin-polarised, cell with vacuum): from 96 s (54 atoms, 12 k-points, bands at 18 k-points) to 3.4 min (90 atoms, 8 k-points, bands at 22 k-points) on 16 vCPUs (Intel Xeon), summing to 10 min.", "r²SCAN+U single point with band energies (9 atoms, 4×4×4 k-mesh, bands at 1 k-point, spin-polarised): 14 s on 4 vCPUs (Intel Xeon).", "HSE06 single point with band energies (9 atoms, 4×4×4 k-mesh, bands at 2 k-points, spin-polarised): 57 s on 16 vCPUs (AMD EPYC).", "HSE06 single point, 4 runs (spin-polarised, cell with vacuum): from 83 s (27 atoms, 6 k-points) to 5.1 min (54 atoms, 6 k-points) on 16 vCPUs (Intel Xeon), summing to 12 min.", "Together these used 14 vCPU-hours.", "These runs were for 4 cuts of its faces together."]}}